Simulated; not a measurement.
{"material": "amorphous Ga₁O₁.₂₉N₀.₁₄ on 4H-SiC", "family": "amorphous insulators on GaN and silicon carbide", "design": {"channel": "4H-SiC", "host": "Ga", "guest": null, "share": 0.3, "nitrogen": 0.1}, "what": "one cell of amorphous Ga₁O₁.₂₉N₀.₁₄", "formula": "Ga51N7O66", "method": "Quenched from the melt with the learned potential PET-MAD, which also gave the vibrations, and relaxed with its cell in r²SCAN (our DFT code). The gap with vibrations is from one snapshot, so its difference from the gap at rest is noisy. A gap is at Γ. It passes over one filled level for every 20 anions, and up to as many empty ones that are spread over fewer than ten atoms. The optical permittivity is from r²SCAN in VASP.", "check_against_measurements": {"summary": "Barriers for holes were compared with 18 photoemission values from three groups, mostly of simple oxides on GaN. A change of insulator within one group's values was 0.63 eV off, against 1.03 eV for predicting no change, but among the metal oxides alone it was hardly better than predicting no change. Barriers for electrons failed the same check (1.6 eV off, no better than no change), and oxynitrides, the interface's own dipole and the other properties are unchecked.", "properties": {"barrier for holes": {"bar": "missed, with an error in a change of 0.63 eV, where 0.5 was allowed and predicting no change gives 1.03", "least_change_taken_as_resolved": "0.65 eV"}}, "failed": {"barrier for electrons": "an error in a change of 1.63 eV, against a bar of 0.50 and 1.60 for predicting no change"}}, "known_limit": "Against 12 measured cases on GaN and SiC, ten of this method's conduction edges were within about 0.8 eV, as often high as low. MgO's was about 3 eV too low, and that of an oxide of Al and Ti 1.5 eV too high. So a change in the barrier for electrons between insulators was no better than predicting none.", "caveats": ["By our own rule, a cell is partly crystallised if its cations' strongest Bragg peak is over half a perfect crystal's. Glassy ones have 0.15 to 0.4 of it, and some lie between.", "The hybrid's gaps of these glasses can miss those of real films by about 2 eV either way. Silica's is 9.9 eV against a measured 8.9 (Afanas'ev and Stesmans, 2000), and MgO's barriers on GaN are 2.3 eV for holes and 0.1 for electrons, against a measured 1.2 and 2.8 (Supardan and colleagues, 2019)."], "quench_ps": 14.7, "partly_crystallised": false, "density_g_cm3": 4.991, "optical_permittivity_zz": 3.599, "gap_ev": {"r2scan": 2.469, "hse06": 3.566, "dielectric_dependent_pbe0": 4.566, "dielectric_dependent_pbe0_with_vibrations": 4.435}, "cations": {"Ga": {"anions_around": 4.412, "median_bond_angstrom": 1.896}}, "largest_force_left_ev_angstrom": 0.033, "structure_from_learned_potential": {"lattice_angstrom": [[11.673, 0.0, 0.0], [0.0, 11.673, 0.0], [0.0, 0.0, 11.673]], "sites_fractional": [["Ga", 0.1361, 0.3604, 0.4291], ["O", 0.8294, 0.2757, 0.5705], ["O", 0.2234, 0.6534, 0.7877], ["O", 0.936, 0.3015, 0.757], ["Ga", 0.7114, 0.9804, 0.5872], ["Ga", 0.6442, 0.0249, 0.8537], ["O", 0.9741, 0.0719, 0.6732], ["Ga", 0.8744, 0.0445, 0.7874], ["Ga", 0.4089, 0.247, 0.4771], ["Ga", 0.9694, 0.2203, 0.6224], ["Ga", 0.348, 0.449, 0.0987], ["O", 0.4433, 0.4239, 0.2223], ["O", 0.3274, 0.9569, 0.1614], ["O", 0.6303, 0.5333, 0.1128], ["O", 0.5607, 0.1096, 0.9557], ["Ga", 0.7329, 0.4095, 0.0538], ["Ga", 0.9957, 0.8338, 0.1986], ["O", 0.2446, 0.3244, 0.1402], ["Ga", 0.2714, 0.7324, 0.6585], ["Ga", 0.8883, 0.2982, 0.2423], ["N", 0.1371, 0.9613, 0.4524], ["Ga", 0.4075, 0.5693, 0.295], ["O", 0.0924, 0.7299, 0.299], ["O", 0.3123, 0.8948, 0.662], ["O", 0.2088, 0.1352, 0.2821], ["O", 0.8067, 0.5595, 0.9958], ["O", 0.3464, 0.9785, 0.9295], ["Ga", 0.7139, 0.7864, 0.8066], ["O", 0.111, 0.2713, 0.5632], ["O", 0.4429, 0.4626, 0.7524], ["Ga", 0.6115, 0.748, 0.5366], ["O", 0.4526, 0.3823, 0.9781], ["O", 0.8548, 0.4184, 0.1541], ["Ga", 0.6491, 0.6227, 0.9894], ["O", 0.6767, 0.7308, 0.3948], ["O", 0.9093, 0.9348, 0.0856], ["O", 0.502, 0.6903, 0.2412], ["N", 0.1675, 0.7111, 0.545], ["O", 0.8432, 0.9144, 0.5416], ["Ga", 0.7824, 0.348, 0.7319], ["Ga", 0.5263, 0.5937, 0.7272], ["O", 0.9338, 0.1127, 0.4151], ["O", 0.3787, 0.0814, 0.4913], ["Ga", 0.8337, 0.7395, 0.3846], ["Ga", 0.248, 0.0108, 0.569], ["Ga", 0.5116, 0.3374, 0.6786], ["Ga", 0.5212, 0.2494, 0.0225], ["Ga", 0.5185, 0.0085, 0.445], ["Ga", 0.337, 0.4036, 0.8656], ["Ga", 0.2315, 0.9777, 0.2935], ["O", 0.7249, 0.0712, 0.7226], ["O", 0.5374, 0.343, 0.5216], ["O", 0.2157, 0.1038, 0.7035], ["O", 0.3168, 0.8475, 0.3472], ["O", 0.7907, 0.9344, 0.874], ["Ga", 0.107, 0.474, 0.0104], ["O", 0.0341, 0.5105, 0.6393], ["O", 0.4106, 0.5628, 0.4467], ["Ga", 0.5468, 0.4945, 0.4774], ["Ga", 0.2246, 0.2633, 0.6785], ["O", 0.3765, 0.2609, 0.6381], ["O", 0.6872, 0.7753, 0.9998], ["O", 0.0233, 0.305, 0.3317], ["O", 0.064, 0.32, 0.9927], ["Ga", 0.895, 0.5808, 0.137], ["Ga", 0.5202, 0.8178, 0.9601], ["O", 0.4315, 0.7144, 0.6832], ["Ga", 0.1267, 0.5293, 0.7574], ["Ga", 0.2128, 0.9279, 0.0499], ["N", 0.1434, 0.072, 0.9925], ["O", 0.1064, 0.5122, 0.4006], ["O", 0.6373, 0.2978, 0.119], ["O", 0.1948, 0.7811, 0.0077], ["Ga", 0.2825, 0.6715, 0.9435], ["O", 0.9164, 0.863, 0.3362], ["Ga", 0.8805, 0.5783, 0.8567], ["O", 0.7927, 0.3471, 0.9205], ["Ga", 0.1814, 0.7988, 0.4183], ["Ga", 0.6492, 0.619, 0.2618], ["N", 0.5636, 0.9016, 0.565], ["Ga", 0.5887, 0.3363, 0.2696], ["Ga", 0.0514, 0.6065, 0.5224], ["O", 0.9087, 0.126, 0.9225], ["O", 0.5327, 0.9592, 0.3044], ["Ga", 0.9346, 0.2814, 0.9127], ["O", 0.0269, 0.5301, 0.8839], ["Ga", 0.8489, 0.8204, 0.9934], ["Ga", 0.3355, 0.2459, 0.2505], ["O", 0.0483, 0.5292, 0.1451], ["Ga", 0.4686, 0.8733, 0.6945], ["N", 0.6173, 0.5864, 0.5868], ["Ga", 0.1938, 0.226, 0.0269], ["O", 0.6373, 0.3035, 0.7551], ["O", 0.9609, 0.167, 0.172], ["O", 0.7516, 0.2688, 0.3174], ["O", 0.8146, 0.5086, 0.7297], ["Ga", 0.9867, 0.0639, 0.0493], ["O", 0.66, 0.0938, 0.4842], ["O", 0.2811, 0.5739, 0.2041], ["Ga", 0.0512, 0.149, 0.3051], ["O", 0.5167, 0.8974, 0.091], ["O", 0.6279, 0.4787, 0.3407], ["O", 0.7344, 0.7591, 0.6526], ["O", 0.6356, 0.6334, 0.8335], ["Ga", 0.1381, 0.5853, 0.2615], ["O", 0.9402, 0.7277, 0.0916], ["O", 0.4111, 0.1748, 0.113], ["O", 0.809, 0.6386, 0.2568], ["Ga", 0.7808, 0.6085, 0.6127], ["O", 0.2848, 0.3174, 0.3977], ["O", 0.4407, 0.6855, 0.9553], ["Ga", 0.9677, 0.9626, 0.4639], ["O", 0.8647, 0.7347, 0.8511], ["Ga", 0.4371, 0.0293, 0.0576], ["O", 0.2882, 0.2356, 0.893], ["N", 0.5684, 0.8844, 0.8209], ["Ga", 0.7793, 0.1891, 0.4479], ["O", 0.4804, 0.2285, 0.3301], ["Ga", 0.2496, 0.0799, 0.8578], ["Ga", 0.4499, 0.848, 0.2385], ["O", 0.8916, 0.6424, 0.4998], ["O", 0.2135, 0.3964, 0.7598], ["N", 0.2606, 0.5085, 0.9736], ["O", 0.1082, 0.9444, 0.1905]]}, "structure_after_r2scan": {"lattice_angstrom": [[11.268, 0.043, 0.112], [0.043, 11.82, -0.278], [0.112, -0.278, 11.772]], "sites_fractional": [["Ga", 0.1275, 0.3763, 0.4542], ["O", 0.8289, 0.2751, 0.5678], ["O", 0.2232, 0.6411, 0.7789], ["O", 0.9397, 0.2868, 0.7514], ["Ga", 0.7081, 0.9755, 0.5897], ["Ga", 0.6473, 0.0187, 0.8588], ["O", 0.967, 0.056, 0.6566], ["Ga", 0.8787, 0.0389, 0.7853], ["Ga", 0.4044, 0.2428, 0.4751], ["Ga", 0.9681, 0.2038, 0.6116], ["Ga", 0.3456, 0.4505, 0.0987], ["O", 0.4358, 0.4208, 0.2269], ["O", 0.3321, 0.9663, 0.1694], ["O", 0.6226, 0.5396, 0.1113], ["O", 0.5685, 0.1088, 0.9644], ["Ga", 0.7312, 0.4184, 0.0544], ["Ga", 0.9935, 0.8388, 0.1989], ["O", 0.2359, 0.3328, 0.1449], ["Ga", 0.2682, 0.7285, 0.6571], ["Ga", 0.8845, 0.313, 0.2489], ["N", 0.1375, 0.9601, 0.455], ["Ga", 0.4092, 0.5753, 0.2925], ["O", 0.0934, 0.7328, 0.2959], ["O", 0.3046, 0.891, 0.6667], ["O", 0.2058, 0.1424, 0.2897], ["O", 0.8069, 0.5619, 0.9978], ["O", 0.3556, 0.9786, 0.9379], ["Ga", 0.7141, 0.7794, 0.8126], ["O", 0.1159, 0.2501, 0.5612], ["O", 0.4397, 0.4608, 0.7512], ["Ga", 0.6023, 0.7415, 0.5473], ["O", 0.4578, 0.3825, 0.979], ["O", 0.8488, 0.4282, 0.1629], ["Ga", 0.6226, 0.6275, 0.9901], ["O", 0.6712, 0.726, 0.406], ["O", 0.9084, 0.9403, 0.0848], ["O", 0.5048, 0.6951, 0.24], ["N", 0.1627, 0.7189, 0.543], ["O", 0.8361, 0.8966, 0.5308], ["Ga", 0.7892, 0.3486, 0.7194], ["Ga", 0.5264, 0.5896, 0.7285], ["O", 0.9297, 0.1122, 0.4226], ["O", 0.3715, 0.0764, 0.4881], ["Ga", 0.8315, 0.7547, 0.3992], ["Ga", 0.2447, 0.005, 0.5746], ["Ga", 0.5142, 0.3377, 0.6712], ["Ga", 0.5232, 0.2511, 0.0244], ["Ga", 0.5164, 0.9999, 0.4508], ["Ga", 0.3409, 0.3959, 0.8662], ["Ga", 0.2315, 0.9857, 0.3027], ["O", 0.7239, 0.0643, 0.7263], ["O", 0.5322, 0.3484, 0.5158], ["O", 0.2153, 0.0965, 0.7136], ["O", 0.3217, 0.8524, 0.3461], ["O", 0.7972, 0.9315, 0.8725], ["Ga", 0.1024, 0.4724, 0.9936], ["O", 0.0822, 0.4822, 0.5939], ["O", 0.4096, 0.5786, 0.4438], ["Ga", 0.5417, 0.4963, 0.4739], ["Ga", 0.2246, 0.2488, 0.6793], ["O", 0.3828, 0.2486, 0.638], ["O", 0.6849, 0.7741, 0.9901], ["O", 0.0096, 0.313, 0.3542], ["O", 0.063, 0.3196, 0.9868], ["Ga", 0.8925, 0.5903, 0.1339], ["Ga", 0.5101, 0.8288, 0.9604], ["O", 0.4339, 0.7139, 0.6864], ["Ga", 0.1322, 0.5121, 0.7394], ["Ga", 0.2157, 0.9322, 0.0577], ["N", 0.1452, 0.0735, 0.0002], ["O", 0.1073, 0.5161, 0.3814], ["O", 0.6406, 0.3027, 0.1199], ["O", 0.2063, 0.7881, 0.9983], ["Ga", 0.2819, 0.6644, 0.9388], ["O", 0.9138, 0.87, 0.3352], ["Ga", 0.8733, 0.5757, 0.8561], ["O", 0.7913, 0.353, 0.9188], ["Ga", 0.1836, 0.8001, 0.4155], ["Ga", 0.6527, 0.6223, 0.2665], ["N", 0.5575, 0.899, 0.5697], ["Ga", 0.5888, 0.3352, 0.2712], ["Ga", 0.0563, 0.6073, 0.5071], ["O", 0.9104, 0.1249, 0.9192], ["O", 0.5486, 0.9554, 0.31], ["Ga", 0.9316, 0.2784, 0.9066], ["O", 0.0262, 0.5195, 0.864], ["Ga", 0.8514, 0.8216, 0.9923], ["Ga", 0.3286, 0.262, 0.2561], ["O", 0.0486, 0.5364, 0.1293], ["Ga", 0.4642, 0.8746, 0.701], ["N", 0.6159, 0.5804, 0.5878], ["Ga", 0.1937, 0.228, 0.0322], ["O", 0.6408, 0.3053, 0.748], ["O", 0.9598, 0.1776, 0.1782], ["O", 0.7445, 0.2703, 0.3226], ["O", 0.8333, 0.5052, 0.7156], ["Ga", 0.9807, 0.0708, 0.0524], ["O", 0.6579, 0.0898, 0.4928], ["O", 0.2873, 0.5827, 0.1941], ["Ga", 0.0454, 0.1623, 0.3138], ["O", 0.525, 0.9029, 0.0947], ["O", 0.6271, 0.4821, 0.3368], ["O", 0.7314, 0.7539, 0.6579], ["O", 0.6424, 0.6201, 0.8327], ["Ga", 0.1364, 0.5884, 0.2497], ["O", 0.9417, 0.7341, 0.0892], ["O", 0.4066, 0.1836, 0.1143], ["O", 0.8135, 0.6509, 0.2603], ["Ga", 0.7814, 0.6055, 0.6108], ["O", 0.2805, 0.3269, 0.41], ["O", 0.4495, 0.6852, 0.9597], ["Ga", 0.9659, 0.9642, 0.4674], ["O", 0.8719, 0.7302, 0.8501], ["Ga", 0.4436, 0.0364, 0.0699], ["O", 0.2953, 0.2318, 0.8995], ["N", 0.5668, 0.8819, 0.8234], ["Ga", 0.7709, 0.1882, 0.4465], ["O", 0.4769, 0.229, 0.328], ["Ga", 0.2552, 0.0773, 0.8661], ["Ga", 0.4573, 0.8518, 0.2396], ["O", 0.8938, 0.6427, 0.4992], ["O", 0.2117, 0.3801, 0.7646], ["N", 0.263, 0.5071, 0.9697], ["O", 0.1116, 0.9439, 0.1949]]}, "run_times": ["r²SCAN and HSE06 on the channel's crystal in our DFT code (8 atoms): 8 s on 16 vCPUs (Intel Xeon).", "melt, quench and vibrations of the glass with PET-MAD, 6 runs (124 atoms): 2,705 to 3,780 s each on 4 vCPUs (AMD EPYC).", "r²SCAN relaxation of the glass in our DFT code, 6 runs (124 atoms): 162 to 2,187 s each on 16 vCPUs (AMD EPYC, Intel Xeon).", "levels of the glass in our DFT code, once with HSE06 and twice with dielectric-dependent PBE0, 6 runs (124 atoms): 413 to 1,172 s each on 16 vCPUs (AMD EPYC, Intel Xeon).", "melt and quench of the insulator on the channel with PET-MAD, 10 runs (296 atoms): 1,343 to 1,649 s each on 16 vCPUs (AMD EPYC).", "r²SCAN relaxation of the stack in our DFT code, 10 runs (392 atoms): 170 to 544 s each on 16 vCPUs (Intel Xeon)."]}